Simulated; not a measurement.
{"formula": "IrBrF2", "space_group": "C2/m", "property": "effective masses", "method": {"name": "r²SCAN+rVV10 without spin–orbit coupling or phonons, as the bare bands' conductivity masses, averaged over each edge's carriers at 300 K", "program": "The DFT code and BoltzTraP2 26.3.1"}, "notes": ["The layers lie in the ab plane.", "A carrier's mass is the harmonic mean over directions.", "The distance to the next band is the least at one k-point, among the states within 0.1 eV of the edge.", "Coordinates of k are in the reciprocal axes of the conventional cell.", "The remaining notes are on the crystal's structure and ground state.", "In our tests on compounds of Rh, Ir, Pd, Pt or Au with oxygen or a halogen, the gap in r²SCAN+rVV10 was typically 30 to 50% narrower than HSE06's, which may itself be too wide."], "caution": "Some of these results are doubtful; see the notes after them.", "structure": {"cell": {"a": 5.404, "b": 10.463, "c": 4.961, "beta": 99.02}, "sites": [["Ir", "4g", 0, 0.1712, 0], ["Br", "4i", 0.2249, 0, 0.2615], ["F", "8j", 0.2112, 0.315, 0.2147]], "relaxed_in": "r²SCAN+rVV10", "starting_structure": "a calculated one, made by putting other elements into a structure from the Materials Project or the Crystallography Open Database and relaxing it with the learned potential PET-OMat"}, "values": {"electron_mass_mₑ": 1.3, "electron_masses_by_direction_mₑ": {"at 4° from [101]": 1.1, "along b": 1.2, "along [10−1]": 2.2}, "electron_mass_within_layers_mₑ": 1.3, "electron_density_of_states_mass_mₑ": 2.1, "effective_density_of_conduction_states_at_300_K_per_cm3": 7.6e+19, "conduction_bottom_at": "near k = (0.3, 1, 0.28)", "distance_to_the_next_conduction_band_eV": 0.13, "hole_mass_mₑ": 3.5, "hole_masses_by_direction_mₑ": {"along [10−1]": 1.3, "along b": 17, "at 5° from [101]": 22}, "hole_mass_within_layers_mₑ": 3.7, "hole_density_of_states_mass_mₑ": 6.3, "effective_density_of_valence_states_at_300_K_per_cm3": 4e+20, "valence_top_at": "zone-boundary point k = (0, 1, 0)", "distance_to_the_next_valence_band_eV": 0.34}, "ground_state": {"method": "r²SCAN+rVV10", "program": "dft", "energy_above_hull_meV_per_atom": 57, "magnetic_order": "none"}, "notes_on_the_results": {"notes": ["The gap of these bands, 1.47 eV, is well under HSE06's with spin–orbit coupling, 2.70, so their edges may be other states than the real ones, or have other shapes."], "on_the_method": {"known_error": "We have no test on bands as narrow as its holes', whose masses depend strongly on the functional, and whose real carriers often hop as small polarons."}}, "run_times": {"this_property": ["r²SCAN+rVV10 single point with band energies, 2 runs (8 atoms, 80 k-points): 7 s (bands at 1 k-point) and 19 s (bands at 109 k-points) on 4 vCPUs (Intel Xeon).", "r²SCAN+rVV10 single point with band energies, 4 runs (8 atoms, 80 k-points): from 10 s (bands at 320 k-points) to 16 s (bands at 259 k-points) on 16 vCPUs (Intel Xeon), summing to 52 s.", "BoltzTraP2, band interpolation and Boltzmann transport (8 atoms, 4 bands, 624 irreducible k-points): 15 s on 4 vCPUs (AMD EPYC).", "Together these used 17 vCPU-minutes."]}}